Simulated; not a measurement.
{"fragment": "Al(C2H5)Cl2", "formula": "AlC2H5Cl2", "face": "RuAl(100)", "about": "Part of a network of reactions for the thermal atomic layer deposition of RuAl on itself. The slab was cut from the crystal at rev-vdW-DF2's lattice (a = 2.993 Å), and is 8.8 Å thick, with its lowest 57% of atoms held and Al outermost. In rev-vdW-DF2 it had the lowest surface energy of 8 endings of 5 low-index faces that aren't polar, each in its smallest cell, at chemical potentials midway between those of the film's equilibria with its two neighbouring solids. In rev-vdW-DF2's tests of this slab with Cl, CO and an adatom, a finer k-mesh than the energies' moved an energy of adsorption by up to 0.02 eV (0.9%), a wider cell (where the site was the same) by 0.02 eV (0.9%), and more held layers by 0.02 eV (1.2%), where the percentages are of those energies' mean size.", "method": "Plane-wave PAW DFT. rev-vdW-DF2 made the structures and vibrations, from starts that learned potentials proposed, and r²SCAN+rVV10, optB88-vdW and RPBE are single points on those structures. optB88-vdW is close kin to rev-vdW-DF2, so their agreement shows little, and RPBE has no dispersion, so it binds large fragments too weakly. A star marks what is adsorbed. Each fragment is alone in its cell on a clean face, where a film that grows is crowded and rough. Energies are electronic, with no zero-point energy unless they say so. The slab is Al48Ru36, with its lowest 48 atoms held, in a cell of 1.07 nm² by 27.5 Å, with a dipole correction. Its k-mesh is 2×2 shifted for structures and 3×3 for energies, which are extrapolated from a Gaussian smearing of 0.2 eV. Each energy had a search for lower electronic states. rev-vdW-DF2's also tested for a magnet, and the other methods have spin only where it found one. Free molecules and solids were relaxed in rev-vdW-DF2 too, in cells and meshes of their own, and each method has one cutoff for them and the slab. Atoms count as bonded within 1.22 times the sum of their covalent radii plus 0.1 Å, and hollows of different stacking aren't told apart. Wavenumbers are with the slab held still, so by the reduced mass the stretch of a bond to one of its atoms is too low, by up to about half where that atom is much the lighter.", "search": "The learned potential PET-MAD relaxed 112 starts, which were made by docking it at random sites. It then tried 96 changes to the lowest. Another learned potential relaxed 144 more starts. DFT relaxed 5 of the proposed structures.", "known_errors": ["Against 9 binding energies of H, O and small molecules on Ru, Rh and Ir, derived from measurements, the mean absolute error was 0.33 eV (29% of the mean size) in rev-vdW-DF2, 0.49 (43%) in r²SCAN+rVV10, 0.33 (29%) in optB88-vdW and 0.29 (25%) in RPBE. In rev-vdW-DF2, all of them were too strong. RPBE's error is mostly that of NH₃ and two alkanes, which it binds too weakly or not at all. In rev-vdW-DF2, 7 differences between them of over 0.2 eV (0.61 on average) were 25% off, and 100% had the right sign. So rev-vdW-DF2 missed our pass mark (0.2 eV and 25%, with differences under 50% off and 85% right in sign). Trends between faces are barely tested. No measured case had a halogen, a precursor or a large ligand, or was on Mo or a compound.", "In all 26 whole reactions that were checked against tabulated enthalpies (of metal halides, carbonyls and RuO₄), all four methods put the way from the gaseous precursor to the film too far uphill, by a mean 1.6 to 1.9 eV a molecule (47% to 57% of the mean size). Their spread doesn't show this error, and how it's shared among the steps is unknown.", "A random 75 early fragments were searched again, about three times as hard and from another seed. In rev-vdW-DF2 that found a state over 0.1 eV lower (3% of a mean formation energy) in 6 of them, by at most 0.8 eV. The larger ones among them had had about 50 to 65 starts on PET-MAD, where later ones have 112."], "first_starts_that_became_something_else_on_PET-MAD": {"Al(C2H5)Cl* + Cl*": 3}, "adsorption_energy_eV": {"reaction": "Al(C2H5)Cl2(g) → Al(C2H5)Cl2*", "rev-vdW-DF2": -2.27, "r²SCAN+rVV10": -2.38, "optB88-vdW": -2.34, "RPBE": -1.3, "range": "1.08 eV, 52% of their mean size (0.11 eV without RPBE)", "signs": "agree"}, "formation_energy_eV": {"reaction": "Al(solid) + 2 CH4(g) + 2 HCl(g) → Al(C2H5)Cl2* + 2.5 H2(g)", "rev-vdW-DF2": -3.03, "r²SCAN+rVV10": -3.05, "optB88-vdW": -3.35, "RPBE": -1.8, "range": "1.55 eV, 55% of their mean size (0.32 eV without RPBE)", "signs": "agree"}, "desorption": {"about": "Whole, by detailed balance with an ideal gas, assuming that every collision sticks with no barrier, on 15 sites a nm². It may react sooner. The adsorbate's atoms vibrate harmonically on a rigid slab, with imaginary modes and those under 50 cm⁻¹ raised to that, which understates the entropy of what is loosely bound.", "°C": [200, 300, 400], "rev-vdW-DF2_zero_point_change_on_adsorbing_eV": 0.0, "free_energy_of_adsorption_at_10_Pa_eV": {"rev-vdW-DF2": [-0.87, -0.59, -0.31], "r²SCAN+rVV10": [-0.98, -0.7, -0.42], "optB88-vdW": [-0.94, -0.66, -0.38], "RPBE": [0.1, 0.38, 0.66]}, "log10_rate_constant_per_s": {"rev-vdW-DF2": [-5.4, -1.4, 1.5], "r²SCAN+rVV10": [-6.6, -2.3, 0.6], "optB88-vdW": [-6.1, -2.0, 1.0], "RPBE": [4.9, 7.1, 8.7], "range": [11.5, 9.4, 8.1], "range_without_RPBE": [1.2, 0.9, 0.9]}}, "in_rev-vdW-DF2": {"bonded": "Al to 4 Al and 1 Ru; Cl to 1 Al (×2)", "bonds_to_the_slab_Å": {"Al1–Ru(s)": [2.55], "Al1–Al(s)": [2.8, 2.82, 2.93, 2.96], "Cl9–Al(s)": [2.37], "Cl10–Al(s)": [2.38]}, "own_bonds_Å": {"Al1–C2": 1.99, "C2–C5": 1.53, "Al1–Cl9": 2.35, "Al1–Cl10": 2.35}, "bader_charge_e": -0.45, "bader_charges_e": {"Al1": 2.07, "C2": -0.64, "C5": 0.02, "Cl9": -0.89, "Cl10": -0.89}, "work_function_eV": {"clean": 3.36, "with_it": 3.91}, "d_band_centre_of_the_bonded_atoms_when_clean_eV": -1.24, "largest_move_of_a_slab_atom_Å": 0.56, "wavenumbers_cm-1": "43 73 74 82 101 124 151 179 185 202 220 258 314 334 578 595 889 927 981 1166 1203 1352 1384 1427 1449 2865 2886 2934 2947 2982", "poses_and_their_eV_above_it_on_the_structures_mesh": [["Al to 4 Al and 1 Ru; Cl to 1 Al (×2)", 0.0], ["Al to 4 Al and 1 Ru; Cl to 1 Al (×2)", 0.02], ["Al to 4 Al and 1 Ru; C to 1 Al; Cl to 1 Al (×2)", 0.22]], "structure_Å": "Al1 0.00 0.00 1.84; C2 -1.14 0.83 3.24; H3 -1.25 1.91 3.04; H4 -0.57 0.76 4.19; C5 -2.52 0.19 3.42; H6 -3.11 0.66 4.23; H7 -2.45 -0.89 3.66; H8 -3.14 0.27 2.51; Cl9 2.17 0.60 2.55; Cl10 0.22 -2.22 2.57; Ru(s) -0.05 0.00 -0.70; Al(s) -0.52 2.24 0.04; Al(s) 2.20 0.47 0.18; Al(s) -2.30 -0.44 0.03; Al(s) 0.37 -2.25 0.19"}, "run_times": ["a search for a fragment's poses with the learned potential PET-MAD (94 atoms): 445 s on 16 vCPUs (AMD EPYC).", "relaxations with a learned potential, and not DFT (94 atoms): 44 s on one shared H100.", "rev-vdW-DF2 relaxation of a slab, 6 runs (84 to 94 atoms): 28 to 335 s each on 16 vCPUs (AMD EPYC, Intel Xeon).", "rev-vdW-DF2 single point on a slab, with a search for lower electronic states, 3 runs (84 to 94 atoms): 16 to 222 s each on 16 vCPUs (AMD EPYC).", "r²SCAN+rVV10 single point on a slab, with a search for lower electronic states, 2 runs (84 to 94 atoms): 105 to 165 s each on 16 vCPUs (AMD EPYC).", "optB88-vdW single point on a slab, with a search for lower electronic states, 2 runs (84 to 94 atoms): 30 to 45 s each on 16 vCPUs (AMD EPYC).", "RPBE single point on a slab, with a search for lower electronic states, 2 runs (84 to 94 atoms): 25 to 42 s each on 16 vCPUs (AMD EPYC).", "rev-vdW-DF2 force constants of an adsorbate by finite differences in the DFT code, 2 runs (94 atoms): 361 to 624 s each on 16 vCPUs (AMD EPYC, Intel Xeon)."]}